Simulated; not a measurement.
{"formula": "Ca2Pt3CuSi4", "space_group": "P-4m2", "property": "orbital make-up of the electronic states", "method": {"name": "r²SCAN, with Löwdin's projections of the states", "program": "our DFT code", "known_error": "In our tests on 61 crystals, our DFT code and VASP agreed within 0.05 eV on a centre and 1 point on a share nine times in ten, but another choice of orbitals often changes a share by 10 to 60% of itself, and typically moves a centre by 0.1 eV, or by 0.3 for an early metal's d and 0.7 for a metal's p."}, "notes": ["Our DFT code projects the states on free atoms' orbitals, made orthogonal by Löwdin's method, and our own script averages over energy, so counts and shares are approximate.", "A shell's centre is the mean energy of the middle 80% of its filled states, over all its element's atoms, and its marks are the means around their 10% and 90% points. Its count includes its share of the bonds, so a formally empty shell has one too.", "Energies are from the Fermi level, and states are counted down to −12 eV, or −17 for Si 3p. A shell may have gaps between its marks, so its centre is a mean and needn't be a level. Weight in a distant band can pull a mark far out, and the centre too.", "Densities of states are of both spins, and are converged to about 5%, except beside narrow peaks and in dips. Those at the Fermi level are averaged over about 0.1 eV, so beside a steep edge they take in its tail.", "The rest of the states lies in shells that aren't named, such as most elements' outer s, or in no orbital, as between the atoms. Most metals' empty p shells aren't projected on, so their neighbours' counts and shares take in part of that weight.", "The empty d shell of Ca is projected on for the shares, and not for the counts.", "The d shell of Ca is wide enough to take in part of the neighbours' states, so its weight at the Fermi level can be too high.", "These states are calculated without spin–orbit coupling, which would split Pt 5d."], "values": {"filled_shells": {"Pt 5d": {"electrons_per_atom": 9.0, "centre_eV": -4.47, "lower_mark_eV": -6.5, "upper_mark_eV": -2.2}, "Cu 3d": {"electrons_per_atom": 9.7, "centre_eV": -3.53, "lower_mark_eV": -4.6, "upper_mark_eV": -2.6}, "Si 3p": {"electrons_per_atom": 3.1, "centre_eV": -3.83, "lower_mark_eV": -7.2, "upper_mark_eV": -0.6}}, "states_at_the_fermi_level_per_eV_per_atom": 0.39, "mean_states_per_eV_per_atom_in_ranges_from_the_fermi_level": {"−1.5 to 0 eV": 0.45, "−0.3 to 0 eV": 0.39, "0 to 0.3 eV": 0.38, "0 to 1.5 eV": 0.32}, "shares_at_the_fermi_level_percent": {"Si 3p": 45, "Pt 5d": 20, "Ca 3d": 18, "Cu 3d": 4, "the rest": 13}, "states_at_the_fermi_level_per_eV_per_atom_of_its_element": {"Ca 3d": 0.36, "Pt 5d": 0.25, "Cu 3d": 0.15, "Si 3p": 0.43}}, "structure": {"cell": {"a": 4.16, "c": 9.9}, "sites": [["Ca", "2g", 0, 0.5, 0.2491], ["Pt", "1a", 0, 0, 0], ["Pt", "2g", 0, 0.5, 0.6268], ["Cu", "1b", 0.5, 0.5, 0], ["Si", "1c", 0.5, 0.5, 0.5], ["Si", "1d", 0, 0, 0.5], ["Si", "2g", 0, 0.5, 0.8708]], "relaxed_in": "r²SCAN", "starting_structure": "a calculated one from the Alexandria database"}, "ground_state": {"method": "r²SCAN", "program": "our DFT code", "energy_above_hull_meV_per_atom": 0, "magnetic_order": "none"}, "notes_on_the_results": {"notes": ["Within 1.5 eV of the Fermi level the density of states, per eV and atom and averaged over about 0.1 eV, is highest (0.53) at −0.40 eV. Within 1.5 eV of the Fermi level it is lowest (0.24) at the upper end of that range."]}, "run_times": {"this_property": ["Our DFT code, r²SCAN single point with density of states, 2 runs (10 atoms, 324 k-points, 1,792-point k-mesh for the density of states): 26 to 28 s each on 16 vCPUs (AMD EPYC).", "Of these, the runs added for the analysis of the shells (methods run: r²SCAN) used 7.5 vCPU-minutes.", "Of these, the runs added for the analysis of the Fermi level (methods run: r²SCAN) used 6.9 vCPU-minutes.", "A calculation may also rest on runs that weren't added for it."]}}